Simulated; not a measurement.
{"formula": "In2SiTe", "space_group": "I-42d", "property": "refractive index and optical absorption", "method": {"name": "r²SCAN+rVV10 by independent particles, moved to HSE06's gap, without excitons, local fields, phonons or spin–orbit coupling", "program": "dft", "known_error": "In our tests on 54 crystals with direct gaps over 1.2 eV, it missed the refractive index measured below the gap by 3% on average, while Abbe numbers were about a quarter too high, and absorption near the edge was often only half the measured."}, "notes": ["If p, d or f levels of Te form a band edge, spin–orbit coupling mixes them, which can shrink the spread between polarisations.", "The onsets share the error of HSE06's gap. In our tests on 150 semiconductors to which it gave 1 to 4 eV, HSE06 missed the measured gap by 0.3 eV on average, and was up to about 1 eV too narrow in ionic ones.", "The remaining notes are on the crystal's structure and ground state.", "Without spin–orbit coupling, a narrow gap in r²SCAN+rVV10 of a compound of Sb, Te, Hg or Tl can be too wide as well as too narrow.", "With spin–orbit coupling a gap in r²SCAN+rVV10 is usually too narrow, so it needn't be nearer the real one than the gap without."], "caution": "Some of these results are doubtful; see the notes after them.", "values": {"refractive_index_at_long_wavelengths": 3.36, "electronic_permittivity": 11.3, "refractive_index_at_589_nm": 4.45, "refractive_index_at_589_nm_by_polarisation": {"across c": 4.42, "along c": 4.52}, "birefringence_at_long_wavelengths": 0.01, "birefringence_at_589_nm": 0.098, "abbe_number": null, "onset_of_direct_absorption_at_1_per_μm_eV": 1.19, "onset_above_band_gap_eV": 0.09, "onset_of_direct_absorption_at_10_per_μm_eV": 2.09, "direct_absorption_at_589_nm_per_μm": 11, "efficiency_of_an_ideal_solar_cell_0.5_μm_thick_by_direct_absorption_percent": 29.6}, "structure": {"cell": {"a": 6.312, "c": 12.643}, "sites": [["In", "8d", 0.2011, 0.25, 0.125], ["Si", "4a", 0, 0, 0], ["Te", "4b", 0, 0, 0.5]], "relaxed_in": "r²SCAN+rVV10", "starting_structure": "a calculated one from the Alexandria database"}, "ground_state": {"method": "r²SCAN+rVV10", "program": "dft", "energy_above_hull_meV_per_atom": 81, "magnetic_order": "none"}, "notes_on_the_results": {"notes": ["Every transition is moved up by 0.26 eV, which makes the least direct gap 1.10 eV, as in HSE06. That is also its band gap.", "The transition across r²SCAN+rVV10's least direct gap, at Γ, is allowed: its Kane energy 2|p|²/m is 9.55 eV, as a mean over polarisations (14 across c and 0.00 along c). That is summed over the 2 transitions within about 0.03 eV of the lowest. Another strong transition lies only 0.11 eV higher, and isn't counted.", "Some polarisation reaches 1 per μm at 1.15 eV, and at 1.28 eV all of them do, a spread of 0.13 eV. By axis, it is first reached at 1.15 eV across c and 1.28 eV along c.", "Up to 8 eV, the mean ε₂, smoothed, has peaks of 13 at 2.4 eV and 20 at 4.2 eV.", "Light of 589 nm lies above the direct gap, so the index there is the real part of a complex one, which we haven't tested and which can change fast with the wavelength. The mean index doesn't rise from 656 nm to 486, where it is 4.07 and 3.83, so it has no Abbe number.", "Sunlight (AM1.5G) offers 44.2 mA/cm² above the band gap of 1.10 eV, of which a film 500 nm thick on a mirror, with no reflection at its front, absorbs 39.9. With only the radiative loss of a perfect absorber with that gap, a film's efficiency would be 29.6%.", "Spin–orbit coupling, which is left out, narrows the least direct gap by 0.16 eV, and may move the onsets by as much."]}, "run_times": {"this_property": ["HSE06 single point with band energies (8 atoms, 75 k-points, bands at 3 k-points): 34 s on 16 vCPUs (AMD EPYC).", "r²SCAN+rVV10 single point with independent-particle optics, 2 runs (8 atoms, 147 k-points): 35 s (1 k-point for the optics, 14 empty bands) and 2.7 min (45 empty bands) on 4 vCPUs (AMD EPYC).", "Together these used 22 vCPU-minutes."]}}